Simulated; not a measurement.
{"material": "amorphous SiO₂/largely crystalline HfO₂ with an oxide layer of 50% Al and 50% Ca", "family": "dipole layers between amorphous silica and largely crystalline hafnia", "design": {"dopant": "Ca", "codopant": "Al", "share": 50}, "added_cations_1e14_per_cm2": {"Al": 3.63, "Ca": 3.63}, "method": "Learned potentials made this structure. NEP89 quenched the two films, and PET-MAD relaxed them, and then, with every mass set to 25 u, melted the middle of the stack at 5000 K, held it at 3200 K for 4.5 ps, cooled it to 1400 K in 9 ps and then to 100 K, and relaxed it. r²SCAN at 500 eV (PAW, Γ point, dipole correction) then relaxed it for up to 12 steps, towards 0.12 eV/Å. Atoms tagged 0 stayed where the potentials put them, and those tagged 2 moved as one body. The undoped stacks' and crystalline oxides' values were calculated beforehand in the DFT code, with the same PAW files. A threshold shift is the vacuum step of a blank, which is the same stack with a layer of HfO₂, less this stack's.", "check_against_measurements": "This method missed its check: for six elements, differences between mean shifts were 0.32 V off, where 0.25 was allowed and predicting no change gives 0.44. That supports a large change's direction, and not its size. The other quantities are unchecked. Measured with Al alone, in other stacks: +40 mV for each 10¹⁴/cm² (Suarez-Segovia et al., IEEE Electron Device Letters), and +0.12 V for 0.56 nm of its oxide (Zheng et al., IEEE Transactions on Electron Devices, 2022). No measured shift was compared for Ca.", "limits": "There is no silicon channel, gate metal or fixed charge, and the layer was put at the interface by hand. The potentials have no explicit long-range electrostatics. PET-MAD's energies favour large dipoles more than r²SCAN's do, so it probably exaggerates differences between layers. The slab's free faces can set its gap. The melt's height is fixed by an assumed volume for each oxide, which the added thickness mostly repeats.", "note": "This is one small glass. Its step scatters from glass to glass by 0.6 to 1.2 V, depending on the layer, so only the mean of many is a prediction. A state's shares are as the DFT code divides it among the atoms, and another division would give other shares.", "zero_of_the_shifts": "The blank only adds HfO₂ to HfO₂, which should shift nothing, yet its vacuum step lies 0.26 ± 0.05 V from that of the stack with no layer, for an unknown cause. So the zero of these shifts is unsure by about that much, and those from the blank were mostly more negative than the measured ones.", "threshold_shift_of_all_cells_V": {"mean": -0.407, "standard_error": 0.08, "cells": 128, "mean_from_the_stack_with_no_layer": -0.143}, "r2SCAN": {"vacuum_step_hafnia_less_silica_eV": -0.59, "slab_gap_eV": 4.13, "highest_filled_state_shares": {"O": 0.95, "Si": 0.0, "Hf": 0.03, "Al": 0.02, "Ca": 0.0}, "lowest_empty_state_shares": {"O": 0.62, "Si": 0.13, "Hf": 0.04, "Al": 0.01, "Ca": 0.19}, "threshold_shift_V": -1.054, "largest_force_left_eV_per_angstrom": 0.117, "dopants": {"Al": {"effective_coordination_number": 4.31, "oxygen_bond_angstrom": 1.815, "share_of_its_oxygens_on_Si": 0.33, "share_of_its_oxygens_on_Hf": 0.67}, "Ca": {"effective_coordination_number": 4.35, "oxygen_bond_angstrom": 2.347, "share_of_its_oxygens_on_Si": 0.56, "share_of_its_oxygens_on_Hf": 0.56}}, "Si_O_Si_bridges": 41, "oxygens_on_one_Si": 14, "O_O_bonds": 0}, "structure_from_the_learned_potentials": {"cell_angstrom": [10.5, 10.5, 29.0], "elements": "O O O O O O Si Si Si O O O Si O Si Si Si Si O O O O O Si O O O Si O O Si O O O Si O O O Si O O Si O O O O O Si Si O Si O O O O O Si O O Si O Si O Si Si Si O O Si O O O O Hf Hf O Hf Hf O O Hf O O O Hf O O O O O O O Hf O Hf O O O O O Hf Hf O O O Hf Hf Hf O Hf O Hf O O O Hf O Hf O O O O O Hf O O O O O Hf O O Hf O Hf O O O Hf O O Hf Hf O O O O Al Ca Al Ca O Al O O O Ca O O Al O Ca", "tags": "110011000000110100011000011101011011011011000001000010111000010101010111122221121222212121222121212221222112111121121212212111122212111111112212111111111111111111", "positions_angstrom": [[0.007, 6.1, 12.413], [3.105, 5.488, 10.772], [2.245, 6.961, 6.2], [9.739, 0.756, 5.413], [0.582, 1.408, 11.244], [7.928, 10.147, 9.253], [4.377, 3.445, 6.981], [8.325, 4.834, 6.762], [2.793, 5.748, 7.128], [3.972, 4.904, 6.349], [1.731, 2.239, 9.051], [9.006, 8.667, 5.741], [5.473, 3.338, 13.544], [6.378, 10.319, 10.991], [6.05, 4.673, 8.99], [8.065, 0.221, 10.781], [5.438, 9.182, 6.818], [8.047, 7.608, 6.538], [8.058, 1.578, 7.184], [2.593, 3.057, 11.579], [4.023, 7.854, 10.914], [2.16, 9.079, 7.951], [0.265, 2.458, 6.99], [9.608, 6.411, 8.772], [4.755, 3.789, 8.542], [6.871, 3.894, 10.14], [0.598, 0.795, 18.306], [0.356, 10.298, 11.442], [3.973, 8.956, 6.142], [8.75, 4.108, 11.983], [6.451, 1.424, 7.062], [8.231, 1.806, 10.813], [6.928, 9.548, 17.788], [10.213, 9.863, 7.62], [9.902, 5.047, 11.362], [0.434, 4.035, 10.607], [1.187, 9.284, 5.543], [5.552, 6.056, 9.668], [3.204, 4.506, 12.056], [9.506, 5.06, 7.874], [9.244, 6.042, 10.266], [10.476, 3.269, 16.11], [5.422, 9.258, 8.461], [1.712, 4.614, 7.6], [3.032, 2.526, 6.868], [6.487, 8.022, 6.411], [5.645, 2.652, 6.35], [4.019, 6.573, 9.932], [9.346, 2.083, 6.324], [3.34, 6.514, 8.441], [2.411, 8.58, 6.415], [6.914, 4.845, 7.608], [6.646, 2.712, 12.613], [8.411, 7.38, 8.147], [9.217, 10.07, 11.675], [1.289, 9.778, 12.611], [1.344, 2.681, 10.59], [0.404, 7.352, 8.544], [8.251, 6.157, 5.825], [1.647, 2.975, 7.622], [6.047, 0.08, 6.258], [6.884, 10.166, 16.214], [5.942, 1.275, 8.595], [7.583, 3.171, 11.388], [10.173, 9.781, 5.999], [6.287, 10.329, 9.286], [8.738, 3.546, 5.84], [4.368, 2.265, 14.063], [0.667, 8.96, 8.564], [4.749, 4.38, 12.519], [0.668, 9.467, 10.084], [9.861, 8.342, 14.346], [3.589, 6.404, 18.87], [2.045, 4.287, 22.054], [9.042, 4.28, 22.06], [0.293, 0.145, 21.763], [0.298, 6.87, 23.156], [7.367, 3.322, 19.356], [6.058, 7.127, 18.961], [7.296, 5.396, 21.776], [10.429, 7.933, 16.206], [7.296, 0.147, 21.77], [5.547, 5.726, 23.587], [0.277, 2.867, 21.572], [3.794, 1.617, 23.155], [8.546, 1.666, 18.959], [2.043, 0.477, 23.573], [3.255, 0.979, 18.728], [5.542, 2.915, 23.54], [2.098, 9.069, 19.866], [2.053, 8.17, 23.519], [3.812, 8.119, 21.567], [0.289, 1.618, 23.155], [9.56, 9.062, 17.73], [3.803, 6.872, 23.155], [6.015, 9.124, 15.292], [9.049, 8.167, 23.533], [0.385, 6.213, 15.094], [2.049, 5.73, 23.579], [2.036, 2.917, 23.522], [5.548, 9.532, 22.051], [0.129, 2.536, 19.381], [9.045, 0.472, 23.58], [3.797, 0.147, 21.761], [5.553, 8.168, 23.53], [7.902, 7.692, 18.376], [7.548, 5.233, 15.688], [5.548, 4.281, 22.063], [2.986, 1.025, 16.113], [3.923, 2.595, 19.453], [9.259, 6.956, 19.527], [4.294, 7.792, 15.836], [5.539, 0.472, 23.578], [9.158, 3.953, 19.979], [0.165, 3.596, 17.721], [7.292, 1.618, 23.162], [5.692, 6.369, 16.338], [9.044, 9.531, 22.053], [8.541, 6.854, 16.693], [9.051, 5.725, 23.584], [3.802, 2.868, 21.574], [9.12, 4.005, 15.645], [3.8, 5.394, 21.771], [3.945, 8.322, 19.352], [7.064, 4.483, 17.753], [4.143, 3.611, 17.621], [8.852, 9.559, 19.986], [9.035, 2.915, 23.538], [7.29, 2.865, 21.577], [2.046, 9.536, 22.047], [6.013, 1.053, 16.387], [0.294, 5.393, 21.77], [5.253, 5.478, 18.166], [2.015, 3.54, 19.755], [0.153, 8.354, 19.392], [8.425, 0.022, 15.953], [8.012, 6.119, 14.018], [5.482, 9.567, 19.985], [7.169, 0.162, 19.463], [5.496, 4.249, 19.904], [0.292, 8.118, 21.57], [7.3, 6.872, 23.162], [4.52, 2.218, 16.075], [7.302, 8.116, 21.572], [0.941, 7.266, 17.912], [2.43, 5.268, 13.241], [1.417, 3.777, 15.5], [2.314, 0.064, 17.49], [1.498, 0.642, 14.476], [9.974, 0.253, 16.886], [5.378, 8.715, 12.652], [6.022, 3.908, 14.966], [9.642, 6.699, 13.839], [1.01, 9.757, 16.292], [3.758, 8.144, 13.973], [10.437, 1.676, 15.831], [1.87, 5.234, 17.935], [2.983, 6.211, 15.96], [5.932, 1.778, 19.391], [1.889, 5.344, 14.896], [3.564, 8.985, 17.408], [2.15, 7.607, 12.418]]}, "structure_after_r2SCAN": {"cell_angstrom": [10.5, 10.5, 29.0], "elements": "O O O O O O Si Si Si O O O Si O Si Si Si Si O O O O O Si O O O Si O O Si O O O Si O O O Si O O Si O O O O O Si Si O Si O O O O O Si O O Si O Si O Si Si Si O O Si O O O O Hf Hf O Hf Hf O O Hf O O O Hf O O O O O O O Hf O Hf O O O O O Hf Hf O O O Hf Hf Hf O Hf O Hf O O O Hf O Hf O O O O O Hf O O O O O Hf O O Hf O Hf O O O Hf O O Hf Hf O O O O Al Ca Al Ca O Al O O O Ca O O Al O Ca", "tags": "110011000000110100011000011101011011011011000001000010111000010101010111122221121222212121222121212221222112111121121212212111122212111111112212111111111111111111", "positions_angstrom": [[-0.006, 5.982, 12.385], [3.17, 5.413, 10.762], [2.245, 6.961, 6.2], [9.739, 0.756, 5.413], [0.599, 1.348, 11.264], [7.917, 10.11, 9.224], [4.377, 3.445, 6.981], [8.325, 4.834, 6.762], [2.793, 5.748, 7.128], [3.972, 4.904, 6.349], [1.731, 2.239, 9.051], [9.006, 8.667, 5.741], [5.444, 3.097, 13.478], [6.384, 10.314, 10.981], [6.05, 4.673, 8.99], [8.066, 0.18, 10.753], [5.438, 9.182, 6.818], [8.047, 7.608, 6.538], [8.058, 1.578, 7.184], [2.632, 2.961, 11.518], [3.98, 7.824, 10.92], [2.16, 9.079, 7.951], [0.265, 2.458, 6.99], [9.608, 6.411, 8.772], [4.755, 3.789, 8.542], [6.858, 3.863, 10.123], [0.508, 0.475, 18.244], [0.342, 10.244, 11.445], [3.973, 8.956, 6.142], [8.742, 4.022, 11.93], [6.451, 1.424, 7.062], [8.261, 1.762, 10.718], [6.814, 9.2, 17.696], [10.213, 9.863, 7.62], [9.89, 4.961, 11.314], [0.439, 3.967, 10.58], [1.187, 9.284, 5.543], [5.567, 6.064, 9.651], [3.224, 4.397, 12.02], [9.506, 5.06, 7.874], [9.244, 6.002, 10.252], [10.368, 2.969, 16.029], [5.422, 9.258, 8.461], [1.712, 4.614, 7.6], [3.032, 2.526, 6.868], [6.487, 8.022, 6.411], [5.645, 2.652, 6.35], [4.027, 6.556, 9.936], [9.346, 2.083, 6.324], [3.34, 6.514, 8.441], [2.411, 8.58, 6.415], [6.914, 4.845, 7.608], [6.653, 2.561, 12.537], [8.411, 7.38, 8.147], [9.206, 10.027, 11.663], [1.254, 9.651, 12.588], [1.346, 2.617, 10.59], [0.404, 7.352, 8.544], [8.251, 6.157, 5.825], [1.647, 2.975, 7.622], [6.047, 0.08, 6.258], [6.804, 9.848, 16.146], [5.942, 1.275, 8.595], [7.578, 3.091, 11.332], [10.173, 9.781, 5.999], [6.282, 10.325, 9.288], [8.738, 3.546, 5.84], [4.377, 1.953, 13.92], [0.667, 8.96, 8.564], [4.741, 4.219, 12.537], [0.657, 9.461, 10.07], [9.77, 8.091, 14.294], [3.498, 6.024, 18.772], [1.941, 3.834, 21.961], [8.938, 3.827, 21.967], [0.189, -0.308, 21.669], [0.194, 6.417, 23.062], [7.265, 2.926, 19.243], [5.96, 6.748, 18.883], [7.192, 4.942, 21.682], [10.327, 7.656, 16.15], [7.192, -0.307, 21.676], [5.443, 5.273, 23.493], [0.173, 2.414, 21.478], [3.69, 1.164, 23.062], [8.429, 1.268, 18.806], [1.939, 0.024, 23.479], [3.148, 0.6, 18.674], [5.438, 2.462, 23.447], [2.007, 8.674, 19.791], [1.949, 7.717, 23.425], [3.708, 7.666, 21.474], [0.185, 1.165, 23.061], [9.484, 8.751, 17.674], [3.699, 6.419, 23.062], [5.924, 8.851, 15.183], [8.944, 7.714, 23.439], [0.288, 5.932, 15.047], [1.945, 5.277, 23.485], [1.932, 2.464, 23.428], [5.444, 9.079, 21.958], [0.052, 2.194, 19.291], [8.94, 0.019, 23.487], [3.693, -0.307, 21.667], [5.449, 7.715, 23.437], [7.806, 7.363, 18.359], [7.467, 4.966, 15.638], [5.444, 3.828, 21.97], [2.952, 0.718, 16.029], [3.828, 2.219, 19.359], [9.203, 6.562, 19.41], [4.189, 7.456, 15.779], [5.435, 0.019, 23.485], [9.047, 3.54, 19.882], [0.097, 3.277, 17.631], [7.188, 1.165, 23.069], [5.604, 6.047, 16.262], [8.94, 9.078, 21.96], [8.434, 6.574, 16.636], [8.947, 5.272, 23.491], [3.698, 2.414, 21.481], [9.017, 3.708, 15.572], [3.696, 4.941, 21.677], [3.85, 7.928, 19.284], [6.98, 4.128, 17.665], [4.052, 3.244, 17.518], [8.699, 9.118, 19.884], [8.931, 2.462, 23.445], [7.186, 2.412, 21.484], [1.942, 9.083, 21.954], [5.952, 0.748, 16.312], [0.19, 4.94, 21.676], [5.166, 5.106, 18.08], [1.917, 3.177, 19.678], [0.066, 7.988, 19.316], [8.342, -0.309, 15.884], [7.947, 5.831, 13.964], [5.389, 9.158, 19.891], [7.047, -0.206, 19.394], [5.402, 3.862, 19.802], [0.188, 7.664, 21.476], [7.196, 6.419, 23.069], [4.482, 1.919, 15.95], [7.198, 7.663, 21.479], [0.86, 6.942, 17.814], [2.38, 5.097, 13.184], [1.285, 3.466, 15.345], [2.255, -0.268, 17.392], [1.388, 0.421, 14.468], [9.86, -0.045, 16.854], [5.295, 8.713, 12.777], [5.944, 3.609, 14.932], [9.557, 6.452, 13.802], [0.934, 9.47, 16.229], [3.651, 7.912, 13.957], [10.312, 1.375, 15.786], [1.769, 4.904, 17.86], [2.896, 5.88, 15.894], [5.812, 1.398, 19.308], [1.78, 5.061, 14.815], [3.473, 8.634, 17.335], [2.075, 7.458, 12.401]]}, "run_times": ["melt and quench of 2 cells with the learned potential PET-MAD, 64 runs (162 atoms): 1,917 to 4,628 s each on 4 vCPUs (AMD EPYC, Intel Xeon).", "r²SCAN relaxation, 128 runs (162 atoms): 103 to 1,247 s each on 16 vCPUs (AMD EPYC, Intel Xeon).", "HSE06 single point, 4 runs (162 atoms): 404 to 486 s each on 16 vCPUs (AMD EPYC)."]}